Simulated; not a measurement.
{"formula": "ScRhGe", "space_group": "P-62m", "property": "electron–phonon coupling and superconductivity", "method": {"name": "An attempt at harmonic phonons and their coupling to the electrons by linear response in r²SCAN, without spin–orbit coupling", "program": "dft", "known_error": "In our tests, several metals that have been made had an imaginary phonon in PBEsol, and of the 48 that didn't, three had one in r²SCAN."}, "values": {"electron_phonon_coupling_lambda": null, "superconducting_temperature_K": null}, "structure": {"cell": {"a": 6.664, "c": 3.837}, "sites": [["Sc", "3f", 0.4194, 0, 0], ["Rh", "3g", 0.7563, 0, 0.5], ["Ge", "1a", 0, 0, 0], ["Ge", "2d", "1/3", "2/3", 0.5]], "relaxed_in": "r²SCAN", "starting_structure": "a calculated one from the Materials Project"}, "ground_state": {"method": "r²SCAN", "program": "dft", "energy_above_hull_meV_per_atom": 0, "magnetic_order": "none"}, "notes_on_the_results": {"notes": ["No value is given. In r²SCAN it has an imaginary harmonic phonon, of 5.5i meV at q = (0.5, 0, 0.5) in the reciprocal axes of the cell that is given. The crystal may distort, or be held by its atoms' own motion, or the functional may be wrong. In that phonon, Ge has 37% of the atoms' mean square displacement, Rh 33% and Sc 30%. That displacement is 67% in the plane of a and b and 33% along c. Of the mean square motion between Ge and its nearest neighbours (Rh and Sc), 1% is along the bonds and the rest across them. There were 2 runs, in which the phonons' mesh, the k-points and the Fermi surface's mesh stood for supercells of the following widths. At 11, 34 and 92 Å, a calculated phonon was imaginary, at 1.5i meV. At 13, 27 and 93 Å, a calculated phonon was imaginary, at 5.5i meV."]}, "run_times": {"this_property": ["r²SCAN single point, 2 runs (9 atoms): 6 s (96 k-points) and 19 s (832 k-points) on 4 vCPUs (AMD EPYC).", "r²SCAN relaxation (9 atoms, 360 k-points, 4 steps): 18 s on 4 vCPUs (AMD EPYC).", "r²SCAN DFPT electron–phonon coupling with its ground state, Boltzmann resistivity and Eliashberg equations, completed despite an imaginary phonon (9 atoms, 324 k-points, 12-point q-mesh, 6,144-point fine k- and q-mesh): 14 min on 60 vCPUs (Intel Xeon).", "r²SCAN DFPT electron–phonon coupling with its ground state, Boltzmann resistivity and Eliashberg equations, stopped early after an imaginary phonon (9 atoms, 128 k-points, 16-point q-mesh): 2.8 min on 60 vCPUs (Intel Xeon).", "Together these used 17 vCPU-hours."]}}